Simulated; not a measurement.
{"formula": "Sc6Bi5Sb", "space_group": "C2/m", "property": "band gap", "method": {"name": "HSE06, without phonons or spin–orbit coupling, but for the values that name the coupling", "program": "dft", "known_error": "In our tests HSE06 closed several narrow gaps, of up to 0.3 eV, and an optical one of 0.75 eV. A zero can also be false where the real crystal has a lower symmetry."}, "structure": {"cell": {"a": 7.302, "b": 12.642, "c": 7.307, "beta": 109.45}, "sites": [["Sc", "4i", 0.2541, 0, 0.749], ["Sc", "8j", 0.2468, 0.3354, 0.7471], ["Bi", "2a", 0, 0, 0], ["Bi", "4g", 0, 0.3317, 0], ["Bi", "4h", 0, 0.1663, 0.5], ["Sb", "2d", 0, 0.5, 0.5]], "relaxed_in": "r²SCAN+rVV10", "starting_structure": "a calculated one from the Alexandria database"}, "values": {"band_gap_eV": 0.0, "band_gap_with_spin_orbit_eV": 0.0}, "ground_state": {"method": "r²SCAN+rVV10", "program": "dft", "energy_above_hull_meV_per_atom": 7, "band_gap_eV": 0.0, "band_gap_with_spin_orbit_eV": 0.0, "magnetic_order": "none"}, "notes_on_the_results": {"notes": ["When HSE06 is made self-consistent with spin–orbit coupling, there is still no gap."]}, "run_times": {"this_property": ["HSE06 single point with band energies (12 atoms, 60 k-points, bands at 6 k-points): 45 s on 16 vCPUs (AMD EPYC).", "r²SCAN+SOC single point with band energies (12 atoms, 100 k-points, with a search for the band edges over many further k-points): 24 s on 16 vCPUs (AMD EPYC).", "HSE06+SOC single point with band energies (12 atoms, 60 k-points, bands at 3 k-points): 4.9 min on 32 vCPUs (AMD EPYC).", "r²SCAN single point (12 atoms, 32 k-points): 13 s on 4 vCPUs (AMD EPYC).", "r²SCAN single point (12 atoms, 288 k-points): 17 s on 16 vCPUs (AMD EPYC).", "r²SCAN single point with band energies (12 atoms, 160 k-points, bands at 241 k-points): 23 s on 16 vCPUs (AMD EPYC).", "Together these used 3.1 vCPU-hours."]}}